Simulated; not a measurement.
{"formula": "C16H11F3O", "space_group": "P-1", "property": "Bader charges", "method": {"name": "r²SCAN+rVV10, with Bader's analysis of the density", "program": "our DFT code", "known_error": "In our tests on over 100 crystals, our DFT code's and VASP's mean charges of an element differed by 0.01 e in the median, and by about 0.3 e at most, in perchlorates, where our DFT code's match a calculation with all the electrons."}, "notes": ["Sites are numbered by element in the order of the structure's list, and are given only where an element's atoms differ by 0.05 e or more.", "A Bader charge is not an oxidation state: in a salt it's usually smaller, and in an alloy it also counts how the atoms share the space.", "Our own script averages the atoms' charges, and gives any maximum of the density on a bond between two like atoms of a non-metal or metalloid to those atoms.", "The remaining notes are on the crystal's structure and ground state.", "In a crystal of molecules, the gap in r²SCAN+rVV10 was typically 35 to 45% narrower than by G₀W₀ in our tests."], "values": {"mean_charges_e": {"C": 0.16, "H": 0.07, "O": -1.2, "F": -0.68}, "charges_of_unlike_sites_e": {"C1": -0.03, "C2": -0.03, "C3": 0.53, "C4": 0.62, "C5": 0.99, "C6": -0.04, "C7": -0.02, "C8": -0.02, "C9": 0.04, "C10": 0.55, "C11": -0.04, "C12": -0.05, "C13": -0.05, "C14": -0.03, "C15": 0.04, "C16": 0.02, "H1": 0.04, "H2": 0.04, "H3": 0.07, "H4": 0.12, "H5": 0.11, "H6": 0.03, "H7": 0.14, "H8": 0.04, "H9": 0.05, "H10": 0.07, "H11": 0.06}, "mean_basin_volumes_Å3": {"C": 9.8, "H": 6.4, "O": 17.0, "F": 15.5}}, "structure": {"cell": {"a": 5.242, "b": 7.552, "c": 15.141, "alpha": 94.18, "beta": 96.42, "gamma": 90.24}, "sites": [["C", "2i", -0.0114, 0.1195, 0.1915], ["C", "2i", -0.0044, 0.155, 0.1034], ["C", "2i", 0.0749, 0.5978, 0.359], ["C", "2i", 0.1078, 0.6417, 0.2735], ["C", "2i", 0.1595, 0.1467, 0.3517], ["C", "2i", 0.1837, 0.1813, 0.2574], ["C", "2i", 0.1968, 0.2544, 0.0777], ["C", "2i", 0.2027, 0.2977, 0.9831], ["C", "2i", 0.244, 0.6537, 0.4316], ["C", "2i", 0.3226, 0.7415, 0.2618], ["C", "2i", 0.3521, 0.1831, 0.5072], ["C", "2i", 0.3647, 0.2103, 0.4208], ["C", "2i", 0.3885, 0.2775, 0.2314], ["C", "2i", 0.3932, 0.3139, 0.1432], ["C", "2i", 0.459, 0.7561, 0.4193], ["C", "2i", 0.4969, 0.7994, 0.3331], ["H", "2i", 0.0302, 0.2507, 0.941], ["H", "2i", 0.1585, 0.8931, 0.9467], ["H", "2i", 0.1704, 0.9552, 0.7891], ["H", "2i", 0.1887, 0.1092, 0.5246], ["H", "2i", 0.2077, 0.6155, 0.4966], ["H", "2i", 0.2195, 0.4412, 0.9788], ["H", "2i", 0.3388, 0.1198, 0.6772], ["H", "2i", 0.3685, 0.2385, 0.9547], ["H", "2i", 0.448, 0.6091, 0.8749], ["H", "2i", 0.4543, 0.6734, 0.7206], ["H", "2i", 0.4709, 0.7226, 0.5991], ["O", "2i", 0.0324, 0.9309, 0.6294], ["F", "2i", 0.0615, 0.4142, 0.7952], ["F", "2i", 0.1275, 0.5061, 0.6315], ["F", "2i", 0.3574, 0.7795, 0.1788]], "relaxed_in": "r²SCAN+rVV10", "starting_structure": "a measured one from the Crystallography Open Database"}, "ground_state": {"method": "r²SCAN+rVV10", "program": "our DFT code", "energy_above_hull_meV_per_atom": 254, "magnetic_order": "none"}, "notes_on_the_results": {"notes": ["The remaining notes are on the crystal's structure and ground state.", "Its volume ends 9% smaller than in the measured structure from which it began. The calculation leaves out thermal and zero-point expansion."]}, "run_times": {"this_property": ["Our DFT code, r²SCAN+rVV10 single point with Bader charges (62 atoms, 72 k-points): 49 s on 16 vCPUs (Intel Xeon)."]}}